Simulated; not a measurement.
{"formula": "Zn2GaAsO6", "space_group": "C2/c", "property": "dielectric response", "method": {"name": "r²SCAN perturbation theory, at 0 K", "program": "dft", "known_error": "In our tests against measurements, in r²SCAN, electronic permittivities of main-group and closed-shell compounds were typically 4% too high (65 crystals), and static ones under 20 were 4% off (85, mostly measured at room temperature)."}, "notes": ["The indices and the reflectance, at normal incidence, hold well below the gap and above the vibrations, and the polarisability is by Clausius and Mossotti's relation. A single permittivity is a mean over directions, and the single index and the reflectance follow from the mean electronic permittivity. The principal indices are listed lowest first, and the birefringence is their spread.", "Tensors have x along a and y in the plane of a and b, and a Born tensor is that of the atom at its site's listed position, with a row for each direction of the field. An element's sites are numbered in the structure's order.", "The listed frequencies are harmonic, at Γ and transverse, with each degenerate set given once. Stability away from Γ wasn't calculated.", "The remaining notes are on the crystal's structure and ground state.", "The gap in r²SCAN is typically 20 to 30% too narrow, by our tests."], "values": {"static_permittivity": 11.9, "electronic_permittivity": 3.94, "ionic_permittivity": 7.99, "refractive_index": 1.98, "principal_refractive_indices": [1.94, 2.004, 2.007], "birefringence": 0.068, "reflectance_below_the_gap": 0.109, "electronic_polarisability_Å3_per_formula_unit": 12.4, "static_permittivity_tensor": [[12.6, 0, 0.3], [0, 11.4, 0], [0.3, 0, 11.7]], "electronic_permittivity_tensor": [[3.77, 0, -0.03], [0, 4.02, 0], [-0.03, 0, 4.03]], "born_charges_e": [{"site": "Zn", "mean": 2.25, "tensor": [[2.4, -0.01, 0.09], [0.07, 2.17, 0.07], [0.04, -0.09, 2.17]]}, {"site": "Ga", "mean": 3.12, "tensor": [[2.29, 0, -0.1], [0, 3.48, 0], [-0.22, 0, 3.58]]}, {"site": "As", "mean": 4.49, "tensor": [[4.04, 0, -0.43], [0, 4.77, 0], [-0.15, 0, 4.66]]}, {"site": "O1", "mean": -1.94, "tensor": [[-1.52, 0.29, -0.24], [0.3, -1.87, -0.01], [-0.23, -0.09, -2.42]]}, {"site": "O2", "mean": -2.15, "tensor": [[-2.18, -0.12, 0], [-0.14, -2.27, 0.13], [0, 0.14, -2.01]]}, {"site": "O3", "mean": -1.96, "tensor": [[-1.87, 0.58, 0.41], [0.63, -2.16, -0.08], [0.37, -0.05, -1.86]]}], "infrared_active_frequencies_cm-1": [116, 133, 150, 165, 193, 208, 240, 277, 286, 299, 316, 356, 362, 385, 406, 436, 476, 510, 535, 558, 581, 603, 626, 696, 699, 732, 746], "permittivity_that_each_adds": [0.53, 0.65, 0.06, 1.25, 0.03, 0.29, 0.24, 0.17, 0.0, 0.29, 0.39, 0.69, 0.66, 0.01, 0.44, 0.64, 0.24, 0.5, 0.6, 0.0, 0.0, 0.07, 0.05, 0.07, 0.01, 0.06, 0.05], "other_optical_frequencies_cm-1": [99, 128, 132, 147, 153, 163, 170, 176, 246, 250, 267, 299, 304, 338, 365, 386, 436, 442, 460, 485, 515, 529, 565, 602, 619, 625, 678, 706, 712, 749], "highest_polar_longitudinal_frequency_cm-1": 781}, "structure": {"cell": {"a": 9.515, "b": 8.683, "c": 5.108, "beta": 97.12}, "sites": [["Zn", "8f", 0.1846, 0.0968, 0.293], ["Ga", "4e", 0, 0.4123, 0.25], ["As", "4e", 0, 0.7642, 0.25], ["O", "8f", 0.102, 0.2611, 0.0728], ["O", "8f", 0.1066, 0.4097, 0.6214], ["O", "8f", 0.123, 0.1034, 0.6436]], "relaxed_in": "r²SCAN", "starting_structure": "a calculated one from the Alexandria database"}, "ground_state": {"method": "r²SCAN", "program": "dft", "energy_above_hull_meV_per_atom": 37, "magnetic_order": "none"}, "notes_on_the_results": {"notes": ["Of the 7.99 that the ions add to the mean permittivity, 1.25 comes from the vibration at 165 cm⁻¹ (kinetic energy 49% Zn, 28% O and 24% Ga), 0.69 from that at 356 cm⁻¹ (62% O and 28% As) and 0.66 from that at 362 cm⁻¹ (62% O, 15% As and 15% Zn). The lowest vibration that adds 0.1 or more is at 116 cm⁻¹ (39% Zn, 25% Ga, 21% O and 15% As), and adds 0.53. The polar vibrations' mean frequency, weighted by what each adds and taken over inverse squares, is 218 cm⁻¹.", "The lowest optical vibration's kinetic energy is 68% Zn and 13% As, and the highest one's 97% O.", "The structure's symmetry forbids piezoelectricity."]}, "run_times": {"this_property": ["r²SCAN DFPT Γ-point phonons, permittivity and Born charges with their ground state (20 atoms, 72 k-points, further k-points of its own for the field's response): 88 s on 16 vCPUs (Intel Xeon)."]}}